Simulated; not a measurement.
{"formula": "LaAlO3", "space_group": "R-3c", "property": "point defect", "of": {"defect": "Mg on Al's site"}, "method": {"name": "HSE06 supercell at one k-point, with the atoms relaxed from where r²SCAN left them after a search in PBEsol, and corrected for its size, with r²SCAN's changes of energy in a larger supercell of 200 atoms", "program": "VASP 6.6.1, with our DFT code for the band gap and the permittivities, and pydefect 0.10.1 for the correction", "known_error": "Only two deep acceptors' levels were checked, which were 0.06 and 0.13 eV deeper than measured; those tests had no larger supercell and no relaxation in the hybrid."}, "notes": ["Charges from +1 to −1 were calculated, in a supercell of 80 atoms whose images lie 10.7 Å apart. There, at one mean-value k-point, away from Γ, VASP relaxed twelve defect structures with PBEsol, and then, with r²SCAN, the best at each charge that the defect held. A relaxation stops, often at its first step in the second functional, once it is predicted to gain under 4 meV more in the first or 8 meV in the second, and that gain is counted. One that runs out of steps may have up to 50 meV left. The size correction (after Kumagai and Oba) uses a static permittivity of 26 to 29 by axis.", "This Mg has no valence electron left to give once the defect's charge is −1, so at +1 the further holes are on the host's atoms. Only the nearest neighbours are listed, so longer bonds may be left out.", "The remaining notes are on the crystal's structure and ground state.", "The gap in r²SCAN is typically 20 to 30% too narrow, by our tests."], "caution": "Some of these results are doubtful; see the notes after them.", "structure": {"cell": {"a": 5.368, "c": 13.11}, "sites": [["La", "6a", 0, 0, 0.25], ["Al", "6b", 0, 0, 0], ["O", "18e", 0.4704, 0, 0.25]], "relaxed_in": "r²SCAN", "starting_structure": "a measured one from the Crystallography Open Database"}, "values": {"host_band_gap_eV": 5.43, "stable_charges": [0, -1], "further_charges_may_be_stable": true, "transition_levels": [{"charges": "0/-1", "above_valence_band_eV": null, "below_conduction_band_eV": null}]}, "ground_state": {"method": "r²SCAN", "program": "our DFT code", "energy_above_hull_meV_per_atom": 0, "magnetic_order": "none"}, "notes_on_the_results": {"notes": ["VASP then relaxed the perfect cell and three of the defect's structures in HSE06, on the same lattice. The perfect cell's atoms moved by up to 0.03 Å, which gained 0.05 eV, and the defect's structures were given the same moves beforehand. The valence-band top is the perfect cell's highest level, moved by r²SCAN's step from its k-point to the true top. The gap of 5.43 eV is HSE06's by our DFT code on r²SCAN's structure, plus the 0.12 eV by which relaxing widened it at the cell's k-point.", "The study in r²SCAN has these doubts. At a charge of +1, but for the move of the valence-band top to HSE06's, holes are bound hardly more deeply than in the perfect crystal, if at all, and may lie on the host. So that charge isn't counted. Whether a charge more positive than −1 is stable isn't known, since that turns on an energy that this method can't give. The hybrid started only from its structures, so a level beside a charge of +1 isn't settled here either.", "A carrier is widely spread in the hybrid. In so small a cell its exchange with itself and the size correction then make its level too deep, so that isn't settled. In our tests such acceptors came out 0.15 to 0.35 eV deeper than measured.", "A charge of +1 isn't counted, since its last carriers may belong to the host, and stay near the defect only in so small a cell. But it may be a real state of the defect.", "With r²SCAN, VASP also relaxed the states that are stable or nearly so in a larger supercell, of 200 atoms whose images lie 14.2 Å apart, and corrected them likewise. That changed their energies by −0.04 eV at +1, −0.01 eV at 0 and −0.01 eV at −1. HSE06 wasn't run in that cell, and its energies at those charges are given the same changes.", "As the Fermi level rises through the gap, the defect's charge seems to go from +1 to 0, then −1. (+1/0) isn't settled, and came out 0.21 eV above the valence-band top and 5.22 eV below the conduction-band bottom. (0/−1) isn't settled, and came out 0.36 eV above the valence-band top and 5.08 eV below the conduction-band bottom.", "Counting from the valence-band top, the study from r²SCAN's energies, in HSE06's gap of 5.31 eV on r²SCAN's structure, has (+1/−1) at 0.19 eV. Not all of that study's levels are settled.", "At a charge of −1, it has 6 O at 2.00 Å, where Al had 6 O at 1.91 Å. At a charge of 0, with one unpaired electron and 74% of the atoms' spin on three O, it has 6 O at 1.98 to 2.05 Å, where Al had 6 O at 1.91 Å. At a charge of +1, it has 6 O at 1.88 to 2.03 Å, where Al had 6 O at 1.91 Å, and one O atom has moved 1.1 Å off its site, and two O have formed a bond of 1.49 Å.", "The defect's own relaxation in HSE06 gained 0.07 eV at +1, 0.15 eV at 0 and 0.01 eV at −1. At a charge of 0 a carrier has a wide orbital, which in so small a cell gains up to 0.15 eV too much by exchange with itself, so it may be bound that much less.", "The following capture's numbers are only for information, and aren't settled, since its level isn't. At a charge of 0 the defect can capture an electron from the conduction-band bottom, which frees 5.08 eV. The atoms then move, by 1.9 amu^½ Å in mass-weighted distance, and give 0.78 eV to phonons, so the emission peaks at 4.30 eV. Of that relaxation, 0.34 eV is the correction for the cell's size, mostly for the ions' polarisation beyond it. The motion and its forces are only those within the cell. By the forces that set off that motion, the phonons' mean energy is 61 meV, and so the Huang–Rhys factor is 13. That makes the band 0.51 eV wide at half its height in the cold, and 0.56 eV at 300 K. The two states' parabolas cross 5.9 eV up, which is the classical barrier to capture without light. Any error in HSE06's gap passes into these energies.", "Much of the conduction-band bottom lies on La, whose 4f levels r²SCAN misplaces, so the defect's levels are less sure than usual. Not every starting structure settled in the search for a distortion that traps a hole at a charge of −1, so a lower state at a charge of 0 may have been missed.", "HSE06 often makes so wide a gap too narrow, by a few tenths of an eV or, in the widest, by over 2 eV, so levels may lie further from one edge or both than is given, and one just inside the true gap may be missed."]}, "run_times": {"this_property": ["Our DFT code, r²SCAN single point (10 atoms, 108 k-points): 4 s on 4 vCPUs (AMD EPYC).", "Our DFT code, HSE06 single point with band energies (10 atoms, 4×4×4 k-mesh, bands at 1 k-point): 13 s on 16 vCPUs (AMD EPYC).", "Our DFT code, r²SCAN single point with band energies (10 atoms, 6×6×6 k-mesh, bands at 4 k-points): 5 s on 4 vCPUs (AMD EPYC).", "Our DFT code, r²SCAN DFPT Γ-point phonons, permittivity and Born charges with their ground state (10 atoms, 108 k-points, further k-points of its own for the field's response): 20 s on 16 vCPUs (Intel Xeon).", "pydefect, finite-size charge corrections, 21 runs: 2 to 4 s each on 4 vCPUs, summing to 55 s.", "Its runs, timed or not, include those on the perfect crystal, and the semilocal search for the defect's structures."]}}